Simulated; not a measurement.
{"formula": "Ta2N", "space_group": "P-31m", "property": "phonon spectrum", "method": {"name": "harmonic phonons by finite displacements in r²SCAN", "program": "The DFT code for the forces and phonopy 4.13 for the interpolation, with our own scripts for the force constants and sums", "known_error": "In our tests on crystals that r²SCAN makes metals without moments, the entropy at 298 K was typically 2% from the measured one and at worst 13% too low (13 crystals), the highest optical frequency at Γ, without any longitudinal shift, typically 4% and at worst 14% (14), and the zone's boundary wasn't tested."}, "notes": ["The force constants are from frozen waves at 4 distinct wavevectors, on a superlattice that is at least 9 Å across.", "The electrons are smeared by 0.15 eV, which weakens any anomaly that comes from the Fermi surface.", "On a superlattice under 10 Å across the displacements may be off by 5% or more, since it has few of the long waves on which they rest.", "The sums over the modes are given whether or not the crystal survives to each temperature, and leave out anharmonicity, thermal expansion and the electrons' part.", "The k-points can move a metal's low modes far: in our tests a denser mesh raised one by half in one metal, and made a large imaginary one real in another.", "An instability that the Fermi surface causes between the calculated wavevectors could be missed, as could a weak one to a uniform strain.", "The Debye temperature is that of a Debye spectrum with the same mean frequency, and can lie far from the usual one, which rests on the sound waves.", "The dispersion's lines are in the reciprocal axes of the conventional cell, and run from Γ up to the wave that doubles the primitive cell. A point with * is interpolated, which is least sure for the lowest branches, and can make a real mode imaginary. On a superlattice under 10 Å across, a low mode with * can be off by half or more, as one was in our test of HfVGe.", "The values leave out spin–orbit coupling."], "values": {"has_imaginary_modes": false, "highest_frequency_cm-1": 631, "optical_frequencies_at_gamma_cm-1": [114, 114, 146, 146, 156, 156, 165, 166, 171, 176, 176, 176, 176, 198, 247, 536, 536, 582, 590, 590, 592, 599, 618, 618], "frequencies_at_zone_boundary_cm-1": {"A": [62, 62, 92, 92, 134, 134, 148, 148, 149, 158, 169, 169, 174, 191, 191, 193, 193, 195, 559, 559, 577, 577, 594, 603, 606, 606, 608], "M": [95, 98, 112, 117, 125, 132, 138, 141, 147, 153, 161, 167, 168, 174, 189, 190, 206, 225, 558, 560, 575, 578, 580, 583, 594, 626, 631], "L": [103, 106, 113, 124, 127, 128, 135, 137, 140, 140, 147, 156, 169, 177, 181, 202, 218, 218, 560, 568, 569, 578, 579, 588, 592, 612, 630]}, "dispersion_cm-1": {"(ζ, 0, 0)": {"ζ = 0": [0, 0, 0, 114, 114, 146, 146, 156, 156, 165, 166, 171, 176, 176, 176, 176, 198, 247, 536, 536, 582, 590, 590, 592, 599, 618, 618], "ζ = 1/4*": [53, 61, 95, 120, 123, 135, 142, 143, 154, 154, 160, 165, 170, 181, 185, 185, 203, 238, 544, 553, 578, 580, 584, 591, 594, 624, 625], "ζ = 1/2": [95, 98, 112, 117, 125, 132, 138, 141, 147, 153, 161, 167, 168, 174, 189, 190, 206, 225, 558, 560, 575, 578, 580, 583, 594, 626, 631]}, "(ζ, ζ, 0)": {"ζ = 0": [0, 0, 0, 114, 114, 146, 146, 156, 156, 165, 166, 171, 176, 176, 176, 176, 198, 247, 536, 536, 582, 590, 590, 592, 599, 618, 618], "ζ = 1/3*": [104, 104, 116, 117, 130, 130, 137, 137, 146, 160, 163, 167, 167, 177, 177, 205, 205, 211, 566, 567, 567, 571, 585, 589, 589, 627, 627], "ζ = 1/2": [95, 98, 112, 117, 125, 132, 138, 141, 147, 153, 161, 167, 168, 174, 189, 190, 206, 225, 558, 560, 575, 578, 580, 583, 594, 626, 631]}, "(0, 0, ζ)": {"ζ = 0": [0, 0, 0, 114, 114, 146, 146, 156, 156, 165, 166, 171, 176, 176, 176, 176, 198, 247, 536, 536, 582, 590, 590, 592, 599, 618, 618], "ζ = 1/4*": [48, 48, 93, 103, 103, 138, 138, 153, 153, 166, 168, 168, 169, 174, 187, 187, 196, 231, 546, 546, 584, 584, 592, 593, 604, 613, 613], "ζ = 1/2": [62, 62, 92, 92, 134, 134, 148, 148, 149, 158, 169, 169, 174, 191, 191, 193, 193, 195, 559, 559, 577, 577, 594, 603, 606, 606, 608]}}, "density_of_states": {"bin_width_cm-1": 40, "percent_of_modes": [0, 2, 12, 26, 18, 8, 0, 0, 0, 0, 0, 0, 0, 3, 23, 8]}, "mean_frequency_cm-1": 296, "mean_frequency_by_element_cm-1": {"Ta": 155, "N": 576}, "debye_temperature_of_the_mean_frequency_K": 567, "widest_gap_cm-1": 289, "branch_groups": [{"branches": 18, "range_cm-1": [0, 247], "kinetic_energy_percent": {"Ta": 99}}, {"branches": 9, "range_cm-1": [536, 631], "kinetic_energy_percent": {"N": 98}}], "zero_point_energy_meV_per_atom": 55.0, "vibrational_free_energy_meV_per_atom": {"50 K": 55, "100 K": 52, "200 K": 39, "298 K": 17, "600 K": -87, "1000 K": -283}, "vibrational_entropy_J_per_K_mol_atoms": {"50 K": 1.8, "100 K": 7.5, "200 K": 17.5, "298 K": 25.0, "600 K": 40.5, "1000 K": 52.8}, "isochoric_heat_capacity_J_per_K_mol_atoms": {"50 K": 4.8, "100 K": 11.5, "200 K": 17.3, "298 K": 20.3, "600 K": 23.5, "1000 K": 24.4}, "isochoric_specific_heat_at_298_K_J_per_g_K": 0.162, "mean_on_site_force_constant_N_per_m": {"Ta": 296, "N": 278}, "rms_displacement_along_one_axis_at_298_K_Å": {"Ta": 0.05, "N": 0.057}, "rms_displacement_along_one_axis_at_0_K_Å": {"Ta": 0.026, "N": 0.047}, "rms_displacement_by_axis_at_298_K_Å": {"Ta": {"c": 0.049, "perpendicular to c": 0.05}, "N": {"c": 0.058, "perpendicular to c": 0.056}}}, "measured": ["Measured on Ta2N (phase not stated): Debye temperature 231 K.", "Measured on Ta2N (P63/mmc): heat capacity 67.8 J/(mol K) (300 K, bulk material).", "Measured on Ta2N (hexagonal): standard entropy 74.5 J/(mol K) (298 K).", "Measured on Ta2N (hexagonal): standard entropy 74.5 J/(mol K), or 24.8 J/(K·mol of atoms) (298 K)."], "structure": {"cell": {"a": 5.292, "c": 4.928}, "sites": [["Ta", "6k", 0.3333, 0, 0.2466], ["N", "1a", 0, 0, 0], ["N", "2d", "1/3", "2/3", 0.5]], "relaxed_in": "r²SCAN", "starting_structure": "a calculated one from the Materials Project"}, "ground_state": {"method": "r²SCAN", "program": "dft", "energy_above_hull_meV_per_atom": 0, "magnetic_order": "none"}, "notes_on_the_results": {"notes": ["The zone's boundary is listed only where a wave doubles the cell. The softest mode there has 99% of its kinetic energy on Ta, and moves the atoms mostly perpendicular to c. Ta moves furthest."]}, "run_times": {"this_property": ["r²SCAN single point (9 atoms, 640 k-points): 11 s on 4 vCPUs (Intel Xeon).", "r²SCAN single point, 28 runs: from 12 s (9 atoms, 640 k-points) to 70 s (18 atoms, 320 k-points) on 16 vCPUs, summing to 17 min.", "phonopy, phonon spectrum and thermal properties from given force constants (9 atoms): 1 s on 4 vCPUs (Intel Xeon).", "phonopy, phonon density of states from given force constants (9 atoms): 1 s on 4 vCPUs (Intel Xeon).", "phonopy, phonon dispersion from given force constants (9 atoms): 1 s on 4 vCPUs (Intel Xeon).", "Together these used 4.6 vCPU-hours."]}}